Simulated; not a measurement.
{"formula": "CuZn", "space_group": "Pm-3m", "property": "relaxed structure and ground state", "method": {"name": "BLYP", "program": "dft", "in_general": "The crystal is relaxed with density functional theory in a plane-wave PAW code, using BLYP, a GGA functional, with spin. DFT starts from a learned potential's guess (PET-MAD or PET-OMat) where that lies near the starting structure, and from the starting structure too where the guess goes far. A few collinear magnetic orders are tried wherever a moment survives, and the relaxation keeps the starting symmetry unless such an order lowers it. All this is at 0 K, for perfectly ordered crystals, without zero-point energy, spin–orbit coupling, a Hubbard U or long-range dispersion forces."}, "structure": {"cell": {"a": 3.029}, "sites": [["Cu", "1a", 0, 0, 0], ["Zn", "1b", 0.5, 0.5, 0.5]], "relaxed_in": "BLYP", "starting_structure": "a measured one from the Crystallography Open Database", "before_relaxation": {"space_group": "Pm-3m", "cell": {"a": 2.945}, "sites": [["Cu", "1a", 0, 0, 0], ["Zn", "1b", 0.5, 0.5, 0.5]]}}, "values": {"volume_Å3_per_atom": 13.89, "density_g_per_cm3": 7.71, "formation_energy_eV_per_atom": -0.04, "band_gap_eV": 0.0, "magnetic_order": "none"}, "measured": ["Measured at an unlisted temperature: a = 2.945 Å (Wyckoff, Crystal Structures, volume 1, 1963; COD 9008814). The relaxed volume is 8.8% larger."], "notes_on_the_results": {"notes": ["Relaxed CuZn: space group Pm-3m, 2 atoms in the primitive cell, 13.89 Å³ per atom, 7.71 g/cm³", "Neighbours: Cu has 8 Zn at 2.62 Å and 6 Cu at 3.03 Å. Zn has 8 Cu at 2.62 Å and 6 Zn at 3.03 Å.", "Formation energy: −0.040 eV per atom, from fcc Cu (space group Fm-3m) and hcp Zn (space group P6_3/mmc).", "Magnetism: no moments. No lower state came from starting with parallel spins.", "Band gap (BLYP): none, so it is a metal. The density of states at the Fermi level, averaged over about 0.1 eV, is 0.26 per eV per atom."]}, "run_times": {"this_calculation": ["BLYP single point, 4 runs (2 atoms): from 2 s (500 k-points, spin-polarised) to 2 s (2,048 k-points, spin-polarised, light settings) on 4 vCPUs, summing to 8 s.", "BLYP relaxation, 2 runs (2 atoms): 6 s (3,456 k-points, 7 steps) and 7 s (8,788 k-points, 4 steps) on 4 vCPUs (AMD EPYC).", "BLYP single point with band energies (2 atoms, 1,458 k-points, bands at 248 k-points): 4 s on 4 vCPUs (Intel Xeon).", "Together these used 1.7 vCPU-minutes."]}}